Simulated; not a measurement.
{"material": "ZnO with Sn on 4.17% of the cation sites and compensating vacancies on 4.17% of the cation sites, stress-free", "series": ["ZnO with 2 X on cation sites and 2 cation vacancies, in a cell of 48 formula units, stress-free: the element X changes", "ZnO with n Sn on cation sites and n cation vacancies, in a cell of 48 formula units, stress-free: the number n changes"], "method": "Plane-wave PAW DFT in our DFT code, with static nuclei, in a neutral periodic cell of 48 formula units, Zn44Sn2O48. Structures were searched with the learned potential PET-MAD, which also proposed the steps, and relaxed on r²SCAN+rVV10's forces at the k-point (¼, ¼, ¼). Values in r²SCAN, PBEsol and LDA are each relaxed again in that functional, on its own lattice, and HSE06's are single points on the r²SCAN+rVV10 structures. Energies, gaps and charges are taken on four k-points that include Γ, after a search for lower electronic states, which also tries spin in the main method, and in the others if the gap is narrow. A gap is between the last filled and the first empty level there, a defect's included. The smooth cutoff is centred at 570 eV, or 510 eV in HSE06. The cell's size and c/a are free, and it keeps its hexagonal shape. The cations are in one fixed quasi-random arrangement. Coordinations are Hoppe's effective ones, with their weighted bond lengths. The dopants' and vacancies' sites aren't searched again in the reversed state, so it can differ in energy. Uniform reversal is a climbing elastic band on which the columns of atoms along c are held in step. The atoms are otherwise free. A barrier is its top over the starting state. That top wasn't tested for a second unstable direction, so a lower way may lie beside it. The polarisation is half the charge that a reversal moves along c, by Berry phases. Those phases, and the images' and the reversed state's energies, are at (¼, ¼, ¼). The steepest slope is the field along c at which the band's own path would run downhill throughout. Nothing is relaxed in a field, so it only estimates the intrinsic coercive field. Real films switch by nuclei and moving walls, at lower fields. The free path holds no atoms, and its barrier depends on the cell's size. It was searched with PET-MAD, on which its way between the saddles rests. The other methods have only the saddle that is highest in the main one.", "known_errors": ["The checks against measurements give mean differences, for r²SCAN+rVV10 unless another method is named. Our marks were set beforehand. A value's is in brackets, and changes between compositions or stresses have to be within 50% of their size, with 80% going the right way.", "The polarisation, against the remanent one of AlScN, AlBN, AlYN, AlGdN, GaScN and ZnMgO films: 7% off on 15 values (mark 10%); the changes are 37% off; 6 of 6 go the right way. This met our marks.", "The steepest slope of a uniform reversal's energy against its polarisation, in stress-free cells, against alloy films' coercive fields: 4.0 times as large on 9 values (mark 50%). This missed our marks. In clamped AlScN it's 6 times. Films switch by nuclei and moving walls.", "That slope's relative changes, against those of coercive fields: the changes are 39% off; 12 of 14 go the right way. This met our marks.", "Barriers have no measured values. Other dopants weren't checked, nor the effects of vacancies.", "VASP's r²SCAN+rVV10 differs by 1% on 6 barriers (of 228 meV per formula unit on average).", "In undoped crystals, on 24 barriers (of 409 meV per formula unit on average), the differences from the RPA are 3% for r²SCAN+rVV10, 4% for r²SCAN, 8% for PBEsol, 4% for LDA and 2% for HSE06.", "The free path is searched twice, the second time harder, and the lower sound one is kept. ", "Our DFT code warns that the Berry phases' mesh is coarse, but 2×2×4 k-points changed 7 polarisations by 0.2% at most.", "Another quasi-random arrangement of the dopants changed 12 uniform barriers by 4% on average, and 19 meV per formula unit at most."], "starting_state": {"r²SCAN+rVV10": {"a_A": 3.256, "c_A": 5.114, "c_over_a": 1.57, "mean_u": 0.393, "least_and_most_buckling_of_a_column_A": [0.05, 0.62], "volume_per_cation_site_A3": 23.48, "by_element": {"Zn": {"coordination": 4.0, "bond_A": 1.965, "bader_charge_e": 1.29}, "Sn": {"coordination": 4.6, "bond_A": 2.023, "bader_charge_e": 2.43}, "O": {"coordination": 3.8, "bond_A": 1.969, "bader_charge_e": -1.28}}}, "gap_eV": {"r²SCAN+rVV10": 0.95, "HSE06": 2.21}}, "uniform_reversal": {"by the layered hexagonal structure": {"motion": "Each buckled layer flattens, and buckles the other way.", "barrier_meV_per_formula_unit": {"r²SCAN+rVV10": 58.0, "r²SCAN": 67.0, "PBEsol": 71.8, "LDA": 72.4, "HSE06": 74.8}, "polarisation_uC_per_cm2": {"r²SCAN+rVV10": 73.6, "r²SCAN": 73.7, "PBEsol": 75.0, "LDA": 77.0}, "steepest_slope_as_a_field_there_and_back_MV_per_cm": {"r²SCAN+rVV10": [9.3, 9.8], "r²SCAN": [10.9, 11.9], "PBEsol": [11.4, 12.3], "LDA": [11.6, 12.3]}, "reversed_state's_energy_meV_per_formula_unit": {"r²SCAN+rVV10": 4.7, "r²SCAN": 2.6, "PBEsol": 1.8, "LDA": 3.7}, "r²SCAN+rVV10": {"anions'_mean_travel_against_the_cations_A": 1.091, "effective_charge_of_an_anion_over_that_travel_e": -1.98, "images": {"charge_switched_uC_per_cm2": [0.0, 5.2, 12.0, 21.3, 34.1, 52.2, 77.9, 100.4, 116.7, 128.1, 136.4, 142.6, 147.3], "energy_meV_per_formula_unit": [0.0, 3.4, 12.0, 24.6, 39.4, 52.7, 58.3, 53.4, 41.2, 27.9, 16.2, 7.8, 4.7], "largest_force_left_eV_per_A": 0.04}}, "top": {"r²SCAN+rVV10": {"a_A": 3.414, "c_A": 4.486, "c_over_a": 1.314, "mean_u": 0.5028, "least_and_most_buckling_of_a_column_A": [-0.03, 0.18], "volume_per_cation_site_A3": 22.63, "by_element": {"Zn": {"coordination": 4.3, "bond_A": 2.013, "bader_charge_e": 1.31}, "Sn": {"coordination": 4.9, "bond_A": 2.012, "bader_charge_e": 2.47}, "O": {"coordination": 4.1, "bond_A": 2.013, "bader_charge_e": -1.3}}}, "gap_eV": {"r²SCAN+rVV10": 1.29, "HSE06": 2.59}}}}, "lowest_free_path_found": {"search": "PET-MAD relaxed 10 paths, towards 1 reversed state. The one that was kept, by its r²SCAN+rVV10 top, began as the route by the layered hexagonal structure, taken by single columns. It has 15 high summits in PET-MAD, of which r²SCAN+rVV10 refined 2.", "barrier_meV_per_formula_unit": {"r²SCAN+rVV10": 52.5, "r²SCAN": 46.9, "HSE06": 39.8}, "r²SCAN+rVV10": {"barrier_eV_per_cell": 2.52, "barrier_over_the_lowest_uniform_one": 0.91, "columns_at_the_top": {"under a fifth of the way": 8, "on their way": 2, "over four fifths of the way": 14}}, "top": {"r²SCAN+rVV10": {"a_A": 3.277, "c_A": 5.167, "c_over_a": 1.577, "mean_u": 0.5229, "least_and_most_buckling_of_a_column_A": [-0.62, 0.6], "volume_per_cation_site_A3": 24.02, "by_element": {"Zn": {"coordination": 3.9, "bond_A": 1.961, "bader_charge_e": 1.29}, "Sn": {"coordination": 4.9, "bond_A": 2.029, "bader_charge_e": 2.44}, "O": {"coordination": 3.8, "bond_A": 1.965, "bader_charge_e": -1.29}}}, "gap_eV": {"r²SCAN+rVV10": 0.96, "HSE06": 2.22}}}, "changes": {"from": "ZnO, stress-free", "the barrier to uniform reversal by the layered hexagonal structure, in meV per formula unit": {"r²SCAN+rVV10": -49.6, "r²SCAN": -51.8, "PBEsol": -49.9, "LDA": -52.0, "HSE06": -56.4, "methods_agree_on_the_sign": "yes"}, "the barrier on the lowest free path found, in meV per formula unit": {"r²SCAN+rVV10": -14.4, "r²SCAN": -15.0, "HSE06": -15.9, "methods_agree_on_the_sign": "yes among these, but there is no value in PBEsol and LDA"}, "the polarisation that reverses by the layered hexagonal structure, in μC/cm²": {"r²SCAN+rVV10": -11.8, "r²SCAN": -11.2, "PBEsol": -10.6, "LDA": -11.3, "methods_agree_on_the_sign": "yes"}}, "r²SCAN+rVV10_structure_at_the_top_by_the_layered_hexagonal_structure": {"cell_A": [[10.241, 0.0, 0.0], [0.0, 11.825, 0.0], [0.0, 0.0, 8.971]], "fractional_positions": {"Zn": "0.9978 0.9995 0.9684; 0.1651 0.2494 0.9701; 0.9992 0.1662 0.2201; 0.1652 0.4188 0.2194; 0.9961 0.9993 0.4715; 0.1643 0.2520 0.4704; 0.0015 0.1657 0.7204; 0.1668 0.4161 0.7214; 0.9991 0.4999 0.9711; 0.1664 0.7472 0.9688; 0.9992 0.6665 0.2199; 0.1573 0.9121 0.2097; 0.9991 0.4994 0.4696; 0.1650 0.7444 0.4719; 0.0028 0.6642 0.7208; 0.1678 0.9149 0.7313; 0.3436 0.9946 0.0063; 0.5034 0.2518 0.9687; 0.3327 0.1783 0.2105; 0.5002 0.4186 0.2203; 0.5057 0.2540 0.4719; 0.3334 0.1660 0.7315; 0.4959 0.4144 0.7205; 0.3332 0.4999 0.9718; 0.5001 0.7504 0.9507; 0.3331 0.6674 0.2205; 0.3329 0.5004 0.4690; 0.5022 0.7479 0.4939; 0.3335 0.6647 0.7211; 0.5055 0.9191 0.7364; 0.6624 0.9976 0.9922; 0.8329 0.2507 0.9700; 0.6684 0.1694 0.2186; 0.8334 0.4165 0.2204; 0.6673 0.9992 0.4478; 0.8332 0.2497 0.4704; 0.6679 0.1644 0.7216; 0.8372 0.4128 0.7201; 0.6669 0.5039 0.9414; 0.8297 0.7490 0.9409; 0.8344 0.9167 0.2188; 0.6677 0.5032 0.4999; 0.8305 0.7492 0.5006; 0.8312 0.9222 0.7212", "Sn": "0.3382 0.9977 0.4597; 0.6636 0.6691 0.2230", "O": "0.0000 0.0004 0.2249; 0.1643 0.2530 0.2248; 0.0013 0.1656 0.4727; 0.1664 0.4168 0.4751; 0.0040 0.0004 0.7227; 0.1682 0.2490 0.7230; 0.0001 0.1659 0.9748; 0.1663 0.4154 0.9728; 0.9994 0.5005 0.2232; 0.1653 0.7495 0.2241; 0.9981 0.6654 0.4704; 0.1671 0.9140 0.4743; 0.0010 0.4988 0.7248; 0.1672 0.7495 0.7242; 0.9982 0.6667 0.9773; 0.1718 0.9181 0.9727; 0.3130 0.0114 0.2361; 0.5011 0.2522 0.2245; 0.3355 0.1684 0.4728; 0.5000 0.4190 0.4703; 0.3313 0.0017 0.6942; 0.4982 0.2478 0.7234; 0.3344 0.1625 0.9747; 0.5009 0.4181 0.9773; 0.3318 0.4994 0.2233; 0.4962 0.7459 0.2284; 0.3322 0.6659 0.4726; 0.5037 0.9159 0.4756; 0.3323 0.4986 0.7248; 0.4894 0.7547 0.7209; 0.3331 0.6660 0.9757; 0.4985 0.9173 0.9564; 0.6784 0.0074 0.2217; 0.8353 0.2518 0.2243; 0.6667 0.1670 0.4753; 0.8333 0.4166 0.4715; 0.6687 0.0020 0.7242; 0.8363 0.2473 0.7234; 0.6668 0.1675 0.9718; 0.8320 0.4178 0.9762; 0.6677 0.5002 0.2263; 0.8339 0.7503 0.2261; 0.6684 0.6665 0.4533; 0.8333 0.9152 0.4716; 0.6668 0.4844 0.7219; 0.8484 0.7577 0.7222; 0.6667 0.6671 0.9940; 0.8336 0.9150 0.9753"}}, "notes_on_the_results": {"doubts": ["In PBEsol and LDA no saddle was found near the free path's top, so it has no value there."]}, "run_times": ["one route's r²SCAN+rVV10 relaxations and elastic bands in our DFT code, with starts and steps from PET-MAD (94 atoms): 652 s on 8 vCPUs (AMD EPYC 9755).", "a search for paths with PET-MAD, and its r²SCAN+rVV10 saddles in our DFT code, 2 runs (94 atoms): 2,295 to 5,313 s each on 16 vCPUs (Intel Xeon 6975P-C).", "r²SCAN+rVV10 single points in our DFT code, with a search for lower electronic states and Bader charges (94 atoms): 758 s on 8 vCPUs (AMD EPYC 9755).", "the phases, bands and saddle relaxed again in r²SCAN, in our DFT code, with steps from PET-MAD (94 atoms): 904 s on 8 vCPUs (AMD EPYC 9755).", "r²SCAN single points in our DFT code, with a search for lower electronic states (94 atoms): 158 s on 8 vCPUs (AMD EPYC 9755).", "the phases, bands and saddle relaxed again in PBEsol, in our DFT code, with steps from PET-MAD (94 atoms): 717 s on 8 vCPUs (AMD EPYC 9755).", "PBEsol single points in our DFT code, with a search for lower electronic states (94 atoms): 322 s on 8 vCPUs (AMD EPYC 9755).", "the phases, bands and saddle relaxed again in LDA, in our DFT code, with steps from PET-MAD (94 atoms): 467 s on 8 vCPUs (AMD EPYC 9755).", "LDA single points in our DFT code, with a search for lower electronic states (94 atoms): 242 s on 8 vCPUs (AMD EPYC 9755).", "HSE06 single points in our DFT code, with a search for lower electronic states (94 atoms): 56 s on one H100.", "r²SCAN+rVV10 single points in our DFT code, with a search for lower electronic states and Berry phases (94 atoms): 285 s on 8 vCPUs (AMD EPYC 9755).", "r²SCAN single points in our DFT code, with a search for lower electronic states and Berry phases (94 atoms): 272 s on 8 vCPUs (AMD EPYC 9755).", "PBEsol single points in our DFT code, with a search for lower electronic states and Berry phases (94 atoms): 162 s on 8 vCPUs (AMD EPYC 9755).", "LDA single points in our DFT code, with a search for lower electronic states and Berry phases (94 atoms): 138 s on 8 vCPUs (AMD EPYC 9755)."]}